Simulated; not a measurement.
{"formula": "GdCrSO6", "space_group": "P-31c", "property": "orbital make-up of the electronic states", "method": {"name": "r²SCAN+U (U = 1 eV on Cr), with Löwdin's projections of the states", "program": "our DFT code", "known_error": "In our tests on eleven compounds of Cr to Ni, VASP's U, which acts on other orbitals than our DFT code's, gave the d states 1 to 9 points more of the valence edge, in one made the lowest empty state another band's, and moved the d states' centre up by up to 0.4 eV and the anion's p down by up to 0.6 in the five where those were compared, while another choice of orbitals often changes a share by 10 to 60% of itself."}, "notes": ["Our DFT code projects the states on free atoms' orbitals, made orthogonal by Löwdin's method, and our own script averages over energy, so counts and shares are approximate.", "A shell's centre is the mean energy of the middle 80% of its filled states, over all its element's atoms, and its marks are the means around their 10% and 90% points. Its count includes its share of the bonds, so a formally empty shell has one too.", "What a shell has below the lowest energy that is counted, as in the 2s bands of N, O and F, is left out, so its count can be short.", "r²SCAN puts Gd's filled 4f states about 3 eV too high, and its empty ones too low.", "Energies are from the valence-band top, and states are counted down to −12 eV. A shell may have gaps between its marks, so its centre is a mean and needn't be a level. Weight in a distant band can pull a mark far out, and the centre too.", "The U lowers the filled states of the shell that it acts on and raises the empty ones, so these figures depend on its size.", "The shares of the highest filled and the lowest empty state are means over any states that are degenerate with them. Those within 0.3 eV can differ, since a flatter band nearby can outweigh that state.", "The rest of the states lies in shells that aren't named, such as most elements' outer s, or in no orbital, as between the atoms. Most metals' empty p shells aren't projected on, so their neighbours' counts and shares take in part of that weight.", "The d shell of Gd is wide enough to take in part of the neighbours' states, so its weight in the filled states can be too high.", "These states are calculated without spin–orbit coupling, which would split Gd 4f.", "The remaining notes are on the crystal's structure and ground state.", "In our tests on oxides, the gap in r²SCAN with a U missed measured ones by 0.5 eV on average, and was about as often too wide as too narrow.", "r²SCAN+U can choose the wrong magnetic order, or give one to a crystal that really has none."], "values": {"filled_shells": {"Gd 5d": {"electrons_per_atom": 1.1, "centre_eV": -4.45, "lower_mark_eV": -8.7, "upper_mark_eV": -1.8}, "Gd 4f": {"electrons_per_atom": 7.1, "centre_eV": -3.6, "lower_mark_eV": -3.9, "upper_mark_eV": -3.0}, "Cr 3d": {"electrons_per_atom": 4.1, "centre_eV": -2.02, "lower_mark_eV": -5.7, "upper_mark_eV": -0.1}, "S 3p": {"electrons_per_atom": 1.3, "centre_eV": -7.95, "lower_mark_eV": -8.2, "upper_mark_eV": -6.5}, "O 2p": {"electrons_per_atom": 4.9, "centre_eV": -3.73, "lower_mark_eV": -7.5, "upper_mark_eV": -1.4}}, "shares_within_0.3_eV_of_the_valence_band_top_percent": {"Cr 3d": 55, "O 2p": 40, "Gd 5d": 1, "Gd 4f": 1, "the rest": 3}, "shares_within_0.3_eV_of_the_conduction_band_bottom_percent": {"Gd 4f": 78, "Cr 3d": 7, "O 2p": 5, "Gd 5d": 4, "the rest": 5}, "shares_of_the_highest_filled_state_percent": {"Cr 3d": 51, "O 2p": 44, "Gd 5d": 2, "the rest": 2}, "shares_of_the_lowest_empty_state_percent": {"Gd 4f": 56, "Cr 3d": 13, "O 2p": 10, "Gd 5d": 8, "the rest": 12}}, "structure": {"cell": {"a": 4.862, "c": 9.633}, "sites": [["Gd", "2b", 0, 0, 0], ["Cr", "2c", "1/3", "2/3", 0.25], ["S", "2d", "2/3", "1/3", 0.25], ["O", "12i", 0.0439, 0.394, 0.6497]], "relaxed_in": "r²SCAN+U (U = 1 eV on Cr)", "starting_structure": "a calculated one from the Open Quantum Materials Database"}, "ground_state": {"method": "r²SCAN+U", "program": "our DFT code", "energy_above_hull_meV_per_atom": 315, "magnetic_order": "antiferromagnetic"}, "run_times": {"this_property": ["Our DFT code, r²SCAN+U single point with density of states (36 atoms, 45 k-points, 504-point k-mesh for the density of states, spin-polarised): 5.2 min on 16 vCPUs (Intel Xeon)."]}}